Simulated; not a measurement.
{"formula": "FeRhSe2", "space_group": "P-4m2", "property": "electric field gradients and quadrupole couplings", "method": {"name": "r²SCAN+rVV10", "program": "dft", "known_error": "In our tests on 74 crystals, none a known magnet or with a U, 83 quadrupole couplings lay typically 10% from the measured ones, but small ones can be far off, and in four salts with nearly degenerate d orbitals Fe's Mössbauer splittings were mostly 1.6 to 3 times too large."}, "notes": ["The gradients are for atoms at rest. Vzz is the tensor's principal value of largest size.", "The remaining notes are on the crystal's structure and ground state.", "Without a U, r²SCAN+rVV10 can turn an insulating sulfide or selenide with moments into a metal, as r²SCAN did GaV₄S₈ in our tests, though most such metals had no gap in HSE06 either.", "r²SCAN+rVV10 can give a metal moments that are too large, or that the real one lacks, and can choose the wrong order."], "caution": "Some of these results are doubtful; see the notes after them.", "values": {"sites": {"Fe": {"Vzz_1e21_V_per_m2": 0.66, "asymmetry": 0.3, "Vzz_axis": "along c"}, "Rh": {"Vzz_1e21_V_per_m2": 5.9, "asymmetry": 0.12}, "Se": {"Vzz_1e21_V_per_m2": 15.0, "asymmetry": 0.11}}}, "structure": {"cell": {"a": 3.754, "c": 5.677}, "sites": [["Fe", "1a", 0, 0, 0], ["Rh", "1b", 0.5, 0.5, 0], ["Se", "2g", 0, 0.5, 0.2775]], "relaxed_in": "r²SCAN+rVV10", "starting_structure": "a calculated one from the Alexandria database"}, "ground_state": {"method": "r²SCAN+rVV10", "program": "dft", "energy_above_hull_meV_per_atom": 142, "magnetic_order": "antiferromagnetic"}, "notes_on_the_results": {"notes": ["By Löwdin's projections, Fe's d orbitals hold 6.57 electrons, and dxy + dx²−y² − (dxz + dyz)/2 − dz² is −0.04, with z along the axis of Vzz. These counts move charge from anions to cations, so they compare only between sites with like neighbours, and to about 0.03 electron. A positive imbalance makes Vzz more positive, but uneven p orbitals, which aren't counted, often outweigh it.", "At Rh and Se, a coarser mesh of k-points may change the gradient by up to a quarter, or by 0.04 × 10²¹ V/m² where it is small.", "The gradients are those of the magnetic state, whose order, uneven filling of the orbitals or slight distortion can give a site a gradient or an asymmetry that the structure's symmetry forbids. Where it makes a site's atoms differ, the largest is given. Vzz runs from +14.0 to +15.0 at Se.", "The remaining notes are on the crystal's structure and ground state.", "In its magnetic order, a distortion strains the crystal by up to 0.3% and shifts atoms by up to 0.05 Å, which is averaged out in the structure that is given."]}, "run_times": {"this_property": ["r²SCAN+rVV10 single point with electric field gradients, 2 runs (8 atoms, spin-polarised): 26 s (1,152 k-points) and 94 s (2,592 k-points) on 16 vCPUs (AMD EPYC).", "r²SCAN+rVV10 single point (8 atoms, 600 k-points, spin-polarised): 41 s on 16 vCPUs (AMD EPYC).", "Together these used 43 vCPU-minutes."]}}